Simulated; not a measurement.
{"reaction": "[VCl₅(H₂O)] + Cl⁻ ⇌ [VCl₆]⁻ + H₂O", "what": "Binding of Cl⁻, to give V(V) with 6 × chloride, at a net charge of −1", "ligand": {"name": "chloride", "as_a_neutral_molecule": "HCl", "SMILES_without_its_movable_protons,_and_with_its_donors_numbered": "[Cl-:1]"}, "about": "An equilibrium in water at 25 °C and infinite dilution, of the sort that decides what wet etches, cleans and polishes dissolve and keep in solution. A complex here has one central atom, and is given in its lowest form found, with whatever number of bound waters that has. Ions and ligands are crossed to fill series, so many of these species would really precipitate, polymerise or react further, or form too slowly to be seen, and none of that is considered.", "series": ["Binding of Cl⁻, to give M(V) with 6 × chloride, at a net charge of −1", "Binding of L, with a charge of −1, to give V(V) with 6 × L, at a net charge of −1", "Binding of Cl⁻, to give V(V) with n × chloride, at a net charge of +5 − n"], "method": {"solvent": "There are two models of the water, both inside a continuum. The fuller one gives each solute 12 explicit outer waters, beyond any that are bound to its centre. The other has no outer waters. The continuum has no hydrogen bonds, and hydrates small or highly charged ions too weakly, so without outer waters a reaction that neutralises charge is often too favourable by many powers of ten.", "structures": "The learned potential OrbMol-v2, with a cheap continuum and corrections from DFT, searched the number of bound waters, the donors, the protons' places, the shape and the conformation. The lowest forms were then relaxed in B3LYP-D4 by PySCF, in C-PCM water with SMD's radii, with def2-SVP on H to F, def2-TZVP on heavier atoms (less the main groups' f functions), and diffuse functions on N, chalcogens and halogens. They were ranked by their free energy in ωB97M-V, the main method, less 8 kJ/mol for each bound water, which is our estimate of its gain from outer waters. The lowest was given outer waters, as were any close second and any likely form with one or two more bound waters, which may last only among outer ones. The lowest of those was then taken, by that method and the potential's vibrations, or by DFT's own where those were in doubt. It's used in every method. The model with no outer waters uses the form from which that cluster was begun, which needn't be its own lowest. Except under its clusters, a species is described below as it is with no outer waters.", "outer_waters": "The learned potential searched about 250 arrangements of the outer waters on that form, and B3LYP-D4 relaxed the whole of the likeliest cluster in which the solute keeps its protons and ligands. Its vibrations are from one-sided differences of DFT's forces, less the potential's estimate of their anharmonic error. A solute X has the chemical potential of X(H₂O)₁₂, less that of (H₂O)₁₂ at a twelfth of the liquid's concentration. One minimum so stands for the liquid's many arrangements. Bound waters may come off as it relaxes, which leaves more than 12 outer ones, and those further ones are subtracted at water's own chemical potential. The solute's conformation isn't searched again among the waters, so it may keep an inner hydrogen bond that they would really open. A free ligand, or an ion with only water's ligands, usually has the mean of two or three independent searches. Any CCSD(T) value with outer waters is ωB97M-V's, plus what CCSD(T) changes in the reaction without them, in which each proton is for this counted as H₃O⁺ less H₂O. There is none if a species has another form among the waters.", "free_energies": "All methods share the terms for nuclear motion: a rigid rotor with B3LYP-D4's unscaled harmonic vibrations, from differences of its forces, with Grimme's free-rotor entropy for modes under about 100 cm⁻¹. Small imaginary wavenumbers, which waters' nearly free turns often give, count as real. The terms include the spin's multiplicity and the symmetry number, which for a complex and its clusters is that of its donors on the nearest ideal polyhedron, halved if it's chiral and its ligand isn't. A linear complex has the whole molecule's, if that is larger. Other forms, conformers and orbital degeneracy aren't counted. Solutes are at 1 mol/L, and water is the pure liquid.", "stand_ins": "So it searched again, with a closed-shell element standing in for the centre, for the outer waters of [VCl₅(H₂O)], and for the forms and outer waters of [VCl₆]⁻. DFT relaxed both results with the real element, and the second was taken if it was clearly lower or a new form.", "energies": "Final energies are single points by PySCF, in the def2-TZVPD basis with density fitting, in SMD's continuum of water at 25 °C, with SMD18's radii for Br and I and at least 2 Å for each metal. Elements past Kr have def2's scalar-relativistic core potentials, and there is no other relativity, no spin–orbit coupling and no counterpoise correction. The second continuum is C-PCM, with 1.2 times the van der Waals radii (1.32 Å for H, and at least 2.4 Å for metals) and no surface tensions. The values in a vacuum are on the same structures. There most ions with two or more negative charges don't bind their last electrons, which only the basis holds in. CCSD(T) is a composite estimate of its basis limit in a vacuum, with ωB97M-V's solvation energy added: Hartree–Fock in quadruple zeta, MP2's correlation extrapolated from triple and quadruple zeta (both by PySCF), and Psi4's DLPNO-CCSD(T) less its local MP2 in triple zeta, with its normal cut-offs, but for a tight one on pairs and looser ones on triples. The bases are jun-cc-pV(n+d)Z for H, B to F and Al to Cl, cc-pwCVnZ for the d block, and aug-cc-pwCVnZ less its highest diffuse shell for the heavier p block, with core potentials from Cu on. The d block's outer cores and the heavier p block's d shells are correlated, and other cores are frozen. On 14 small reactions of ours, the local approximation was 0.014 eV (0.6% of their mean size) from canonical CCSD(T) on average, and at most 0.04 eV (3%), and bound every complex a little too weakly. The local approximation can err more for a metal's oxo ions than for other species. On seven such reactions it was within 0.04 eV of canonical CCSD(T) for four, and off by 1.0, 2.2 and 2.3 powers of ten for the rest, the last being for HMnO₄'s pKa with no outer waters, which it puts at −2.0 against the canonical −4.3 (about 50% off).", "water": "With outer waters, a water molecule's chemical potential is the step from (H₂O)₁₂ to (H₂O)₁₃, by the means of about 16 searches of each. Without them, it's that of one molecule in the continuum, at 55.34 mol/L.", "properties": "Charges, spins and Wiberg's bond orders are of ωB97M-V's orbitals in SMD, in intrinsic atomic orbitals that are built on the free atoms' Hartree–Fock orbitals. The frontier levels are that calculation's too, where the lowest empty one is often a diffuse state, and the dipole is about the centre of mass.", "tests": "Of 464 species that were searched again with twice the starts, 13 came out over 14 kJ/mol lower with outer waters, which is 2.5 powers of ten in a constant, and 13 as much higher. The largest fall was 25 kJ/mol. Of 925 searches of outer waters on ions that had several, 1 ended over 25 kJ/mol above their middle one, or the lower of two. Such a stray is left out, but wouldn't be noticed in a complex with a ligand, which nearly always has only one. In 189 reactions with no outer waters, ωB97M-V/def2-QZVPPD was 2.9 kJ/mol from the main method on average (4.2% of their free energies' mean size). In 189 reactions with no outer waters, ωB97M-V by Psi4 was 0.9 kJ/mol from the main method on average (1.3% of their free energies' mean size).", "runs": "The runs below include those on rival forms, whose warnings needn't apply to the forms that are used."}, "doubts": ["Some of these results are doubtful; see the notes after them."], "results": [{"model": "with 12 outer waters", "equation": "[VCl₅(H₂O)] + Cl⁻ ⇌ [VCl₆]⁻ + H₂O", "known_error": "Against 553 binding constants that were measured, or follow from measured constants, ωB97M-V's values with 12 outer waters were 2.5 powers of ten off on average (50% of their mean size), with a mean error of +1.8. The other methods' average misses were: PBE0-D3(BJ) 3.3, r²SCAN-D4 2.9, CCSD(T) 2.5 (on 131). Between like-charged cases that differ only in the ion or the ligand, the 2741 changes were off by 67% of their measured mean size, and 92% of the 1754 of a power of ten or more had the right sign. Within one oxidation state, the 2708 changes were off by 67% of their measured mean size, and 92% of the 1736 of a power of ten or more had the right sign. The check of ωB97M-V, whose marks were 2 powers of ten, 50% and 85%, was missed. For the 270 with a ligand that we class, like this one, as binding by one donor, the mean error was +0.3, with a standard deviation of 1.9. For the 16 with this case's charges, the mean error was −0.1, with a standard deviation of 2.0. For the 39 with this ligand, the mean error was −1.0, with a standard deviation of 2.0. Too few have this ion to give an error for those.", "scatter": "Independent searches of one solute's outer waters scatter by about 6 kJ/mol, which here is a standard deviation of about 1.5 in the value.", "log₁₀ K of binding": {"ωB97M-V": -4.3, "PBE0-D3(BJ)": -3.5, "r²SCAN-D4": -5.5, "CCSD(T)": -4.2}, "agreement": "The 4 methods agree in sign, and span 2.0, or 47% of ωB97M-V's value. They share the structures and the model of the water, whose errors aren't in that spread."}, {"model": "with no outer waters", "equation": "[VCl₅(H₂O)] + Cl⁻ ⇌ [VCl₆]⁻ + H₂O", "known_error": "Against 553 binding constants that were measured, or follow from measured constants, ωB97M-V's values with no outer waters were 9.3 powers of ten off on average (185% of their mean size), with a mean error of +9.3. The other methods' average misses were: PBE0-D3(BJ) 10.0, r²SCAN-D4 10.1, LC-ωPBE-D3(BJ) 10.4, CCSD(T) 9.1 (on 188). Between like-charged cases that differ only in the ion or the ligand, the 2741 changes were off by 121% of their measured mean size, and 93% of the 1754 of a power of ten or more had the right sign. Within one oxidation state, the 2708 changes were off by 120% of their measured mean size, and 93% of the 1736 of a power of ten or more had the right sign. The check of ωB97M-V, whose marks were 2 powers of ten, 50% and 85%, was missed. For the 270 with a ligand that we class, like this one, as binding by one donor, the mean error was +6.9, with a standard deviation of 5.1. For the 16 with this case's charges, the mean error was +8.7, with a standard deviation of 4.2. For the 39 with this ligand, the mean error was +8.3, with a standard deviation of 4.2. Too few have this ion to give an error for those.", "log₁₀ K of binding": {"ωB97M-V": 7.3, "PBE0-D3(BJ)": 9.0, "r²SCAN-D4": 8.7, "LC-ωPBE-D3(BJ)": 7.3, "CCSD(T)": 7.4}, "agreement": "The 5 methods agree in sign, and span 1.7, or 23% of ωB97M-V's value. They share the structures and the model of the water, whose errors aren't in that spread.", "in_another_continuum": {"ωB97M-V in C-PCM": 4.3}}], "free_energy's_parts_kJ_per_mol": {"ωB97M-V energy in a vacuum": -147.7, "ωB97M-V SMD solvation": 108.8, "B3LYP-D4 nuclear motion, with spin and symmetry": -2.7, "total with no outer waters": -41.6, "ωB97M-V change to the model with outer waters": 66.2, "total with 12 outer waters": 24.6}, "species": [{"species": "[VCl₅(H₂O)]", "spin": "singlet", "coordination_number": 6, "shape": "octahedral", "opposite_each_other": ["Cl and Cl", "Cl and Cl", "Cl and H₂O"], "bonds_to_the_centre": [{"donor": "Cl", "B3LYP-D4_lengths_Å": [2.153, 2.236, 2.239, 2.241, 2.246], "ωB97M-V_bond_orders": [1.16, 0.93, 0.92, 0.91, 0.91]}, {"donor": "H₂O", "B3LYP-D4_lengths_Å": [2.215], "ωB97M-V_bond_orders": [0.24]}], "ωB97M-V_charges_e": {"V": 1.06, "Cl, on average": -0.25, "H₂O": 0.17}, "most_positive_proton": {"on": "O", "ωB97M-V_charge_e": 0.439, "B3LYP-D4_bond_length_Å": 0.973}, "ωB97M-V_levels_eV": {"highest filled": -10.602, "lowest empty": -3.464}, "ωB97M-V_dipole_D": 4.48, "ωB97M-V_SMD_solvation_energy_kJ_per_mol": -34.5, "CCSD_T1_diagnostic": 0.0365, "B3LYP-D4_zero_point_energy_kJ_per_mol": 83.3, "symmetry_number": 4, "searched": {"relaxations by the learned potential": 352, "constitutions ranked by DFT": 11, "forms that DFT began to relax": 10}, "other_forms": [{"form": "[VCl₅]", "spin": "singlet", "shape": "trigonal bipyramidal", "donors": {"Cl": 5}, "free_energy_above_it_with_no_outer_waters_kJ_per_mol": {"ωB97M-V": 14.8, "PBE0-D3(BJ)": 13.7, "r²SCAN-D4": 21.7, "LC-ωPBE-D3(BJ)": 12.5}}], "its_clusters_with_outer_waters": [{"hydrogen_bonds_given_to_the_outer_waters": 2, "hydrogen_bonds_taken_from_them": 3, "ωB97M-V_charge_on_them_e": 0.24, "B3LYP-D4_bonds_to_the_centre_Å": {"Cl": [2.221, 2.237, 2.238, 2.24, 2.381], "H₂O": [1.935]}, "ωB97M-V_chemical_potential_less_that_with_no_outer_waters_kJ_per_mol": -4.9}]}, {"species": "Cl⁻", "spin": "singlet", "ωB97M-V_most_negative_donor's_charge_e": -1.0, "ωB97M-V_levels_eV": {"highest filled": -8.9, "lowest empty": 2.17}, "ωB97M-V_dipole_D": 0.0, "ωB97M-V_SMD_solvation_energy_kJ_per_mol": -269.7, "CCSD_T1_diagnostic": 0.0066, "B3LYP-D4_zero_point_energy_kJ_per_mol": 0.0, "symmetry_number": 1, "its_clusters_with_outer_waters": [{"hydrogen_bonds_given_to_the_outer_waters": 0, "hydrogen_bonds_taken_from_them": 4, "ωB97M-V_charge_on_them_e": -0.25, "ωB97M-V_chemical_potential_less_that_with_no_outer_waters_kJ_per_mol": -32.2}, {"hydrogen_bonds_given_to_the_outer_waters": 0, "hydrogen_bonds_taken_from_them": 4, "ωB97M-V_charge_on_them_e": -0.27, "ωB97M-V_chemical_potential_less_that_with_no_outer_waters_kJ_per_mol": -30.5}, {"hydrogen_bonds_given_to_the_outer_waters": 0, "hydrogen_bonds_taken_from_them": 4, "ωB97M-V_charge_on_them_e": -0.26, "ωB97M-V_chemical_potential_less_that_with_no_outer_waters_kJ_per_mol": -31.9}]}, {"species": "[VCl₆]⁻", "spin": "singlet", "coordination_number": 6, "shape": "octahedral", "bonds_to_the_centre": [{"donor": "Cl", "B3LYP-D4_lengths_Å": [2.278, 2.278, 2.278, 2.278, 2.278, 2.279], "ωB97M-V_bond_orders": [0.83, 0.83, 0.83, 0.83, 0.83, 0.83]}], "ωB97M-V_charges_e": {"V": 1.05, "Cl, on average": -0.34}, "ωB97M-V_levels_eV": {"highest filled": -10.166, "lowest empty": -3.07}, "ωB97M-V_dipole_D": 0.01, "ωB97M-V_SMD_solvation_energy_kJ_per_mol": -164.5, "CCSD_T1_diagnostic": 0.0341, "B3LYP-D4_zero_point_energy_kJ_per_mol": 18.5, "B3LYP-D4_symmetric_stretch_of_the_bonds_to_the_centre_cm⁻¹": 340, "symmetry_number": 24, "searched": {"relaxations by the learned potential": 704, "constitutions ranked by DFT": 7, "forms that DFT began to relax": 3}, "B3LYP-D4_harmonic_wavenumbers_cm⁻¹": "86 86 87 183 183 184 194 194 194 223 223 303 303 303 340", "B3LYP-D4_atoms_Å": "V 0.000 0.000 0.000; Cl 1.873 0.146 1.288; Cl 1.259 -0.748 -1.746; Cl 0.310 2.147 -0.696; Cl -1.258 0.747 1.746; Cl -1.873 -0.147 -1.288; Cl -0.310 -2.148 0.696", "its_clusters_with_outer_waters": [{"hydrogen_bonds_given_to_the_outer_waters": 0, "hydrogen_bonds_taken_from_them": 2, "ωB97M-V_charge_on_them_e": -0.06, "B3LYP-D4_bonds_to_the_centre_Å": {"Cl": [2.249, 2.26, 2.264, 2.273, 2.291, 2.33]}, "ωB97M-V_chemical_potential_less_that_with_no_outer_waters_kJ_per_mol": 20.8}], "the_first_cluster's_B3LYP-D4_atoms_Å": "V 0.000 0.000 0.000; Cl 0.602 2.093 -0.606; Cl 0.893 -0.869 -1.872; Cl -2.008 0.270 -1.010; Cl -0.937 0.859 1.953; Cl -0.634 -2.093 0.682; Cl 1.967 -0.250 1.112; O -2.596 -2.928 3.413; H -2.276 -2.364 2.691; H -2.377 -2.430 4.236; O -2.315 0.087 7.593; H -1.436 0.464 7.855; H -2.823 0.840 7.255; O 0.165 1.023 8.255; H 0.822 0.516 7.710; H 0.396 0.828 9.175; O 4.412 -0.602 5.497; H 3.545 -0.393 5.923; H 4.421 -0.079 4.680; O -0.428 -4.009 6.622; H -0.931 -3.181 6.393; H -0.965 -4.471 7.283; O 1.898 -0.369 6.666; H 1.411 -0.435 5.812; H 1.920 -1.305 6.996; O 3.701 -3.294 5.122; H 2.999 -3.279 4.433; H 4.019 -2.364 5.171; O 2.066 -3.014 7.368; H 2.651 -3.225 6.602; H 1.194 -3.412 7.141; O 1.583 -3.155 3.316; H 1.736 -3.151 2.360; H 0.831 -3.792 3.473; O -0.510 -4.744 3.918; H -0.473 -4.643 4.896; H -1.274 -4.178 3.658; O -1.609 -1.764 5.705; H -0.828 -1.371 5.242; H -1.911 -1.082 6.355; O 0.560 -0.844 4.317; H 0.944 -1.651 3.888; H 0.236 -0.280 3.594"}], "notes_on_the_results": {"doubts": ["[VCl₅(H₂O)]: CCSD's T1 diagnostic is large, at 0.037, so CCSD(T) is less sure than usual.", "[VCl₅(H₂O)]: Other clusters with outer waters were dropped as DFT relaxed them (in 3 attempts, a hydroxide or hydronium ion split off), so any that lasted may be untypical.", "[VCl₆]⁻: CCSD's T1 diagnostic is large, at 0.034, so CCSD(T) is less sure than usual."]}, "run_times": ["a search by a learned potential (OrbMol-v2, with a cheap continuum), with single points by B3LYP-D4 in C-PCM water in PySCF, 3 runs (3 to 12 atoms): 18 to 82 s each on 8 vCPUs (AMD EPYC, Intel Xeon).", "relaxation of the likeliest forms by B3LYP-D4 in C-PCM water, in PySCF, 4 runs (7 to 9 atoms): 41 to 261 s each on 8 vCPUs (AMD EPYC, Intel Xeon).", "a search by a learned potential (OrbMol-v2, with a cheap continuum), with single points and forces by B3LYP-D4 in C-PCM water in PySCF, 2 runs (10 to 15 atoms): 75 to 169 s each on 8 vCPUs (AMD EPYC).", "relaxation of the likeliest forms by B3LYP-D4 in C-PCM water, in PySCF (3 atoms): 17 s on 4 vCPUs (AMD EPYC).", "vibrations by B3LYP-D4 in C-PCM water, in PySCF, 2 runs (3 to 6 atoms): 5 to 143 s each on 4 vCPUs (AMD EPYC).", "def2-TZVPD single points in PySCF, in four functionals in SMD water, and in ωB97M-V also in C-PCM and a vacuum, 8 runs (1 to 9 atoms): 9 to 328 s each on 4 vCPUs (AMD EPYC, Intel Xeon).", "vibrations by B3LYP-D4 in C-PCM water, in PySCF, 2 runs (7 to 9 atoms): 83 to 115 s each on 16 vCPUs (AMD EPYC, Intel Xeon).", "a search for forms with more bound waters by a learned potential (OrbMol-v2, with a cheap continuum), with single points by B3LYP-D4 in C-PCM water in PySCF, 2 runs (10 to 12 atoms): 33 to 35 s each on 8 vCPUs (AMD EPYC).", "a search of outer waters by a learned potential (OrbMol-v2, with a cheap continuum), 5 runs (37 to 45 atoms): 378 to 715 s each on 32 vCPUs (AMD EPYC, Intel Xeon).", "relaxation with outer waters by B3LYP-D4 in C-PCM water, in PySCF, 7 runs (37 to 45 atoms): 310 to 3,799 s each on 16 vCPUs (AMD EPYC, Intel Xeon).", "a search of outer waters by a learned potential (OrbMol-v2, with a cheap continuum), with a closed-shell stand-in for the centre, 2 runs (43 to 45 atoms): 717 to 1,038 s each on 32 vCPUs (AMD EPYC, Intel Xeon).", "vibrations with outer waters by B3LYP-D4 in C-PCM water, in PySCF, 7 runs (37 to 45 atoms): 642 to 2,032 s each on 32 vCPUs (AMD EPYC).", "def2-TZVPD single points in PySCF, in three functionals in SMD water, 2 runs (43 to 45 atoms): 1,282 to 1,595 s each on 16 vCPUs (AMD EPYC, Intel Xeon).", "single point by B3LYP-D4 in C-PCM water, in PySCF (1 atoms): 11 s on 4 vCPUs (AMD EPYC).", "def2-TZVPD single points in PySCF, in three functionals in SMD water, 3 runs (37 atoms): 535 to 639 s each on 8 vCPUs (AMD EPYC, Intel Xeon).", "a search by a learned potential (OrbMol-v2, with a cheap continuum and a closed-shell stand-in for the centre), with single points by B3LYP-D4 in C-PCM water in PySCF (7 atoms): 52 s on 8 vCPUs (Intel Xeon).", "a search by a learned potential (OrbMol-v2, with a cheap continuum and a closed-shell stand-in for the centre), with single points and forces by B3LYP-D4 in C-PCM water in PySCF (10 atoms): 81 s on 8 vCPUs (AMD EPYC)."]}